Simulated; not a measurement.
{"step": "Rh(MeCp)* → Rh(cyclo[C(CH2)CHCHCHCH])* + H*", "covered_by": "O*, 6 in the cell, or 5.6 a nm²", "abbreviations": {"MeCp": "methylcyclopentadienyl, C6H7"}, "face": "Rh(211)", "about": "Part of a network of reactions for the thermal atomic layer deposition of Rh on itself. The slab was cut from the crystal at rev-vdW-DF2's lattice (a = 3.811 Å), and is 8.4 Å thick, with its lowest 50% of atoms held. It has (111) terraces three atoms wide, between (100) steps. In rev-vdW-DF2's tests of this slab with Cl, CO and an adatom, a finer k-mesh than the energies' moved an energy of adsorption by up to 0.02 eV (1.3%), a wider cell (where the site was the same) by 0.006 eV (0.4%), and more held layers by 0.03 eV (1.7%), where the percentages are of those energies' mean size. The clean slab has no moment in rev-vdW-DF2, but r²SCAN+rVV10 has a magnetic state that is 2 meV an atom lower, which isn't used.", "method": "Plane-wave PAW DFT in our DFT code. rev-vdW-DF2 made the structures and vibrations, from starts that learned potentials proposed, and r²SCAN+rVV10, optB88-vdW and RPBE are single points on those structures. optB88-vdW is close kin to rev-vdW-DF2, so their agreement shows little. RPBE has no dispersion, so it binds large fragments too weakly, to the slab and to each other. A star marks what is adsorbed. Energies are electronic, with no zero-point energy unless they say so. PET-MAD ran with D3 dispersion. The slab is Rh72, with its lowest 36 atoms held, in a cell of 1.07 nm² by 25 Å, with a dipole correction. Its k-mesh is 2×2 shifted for structures and 3×3 for energies, which are extrapolated from a Gaussian smearing of 0.2 eV. Each energy had a search for lower electronic states. rev-vdW-DF2's also tested for a magnet, and the other methods have spin only where it found one. In a bond or a structure the slab's atoms are marked (s) and the layer's (l), and z is from the slab's highest atom under the layer alone. Atoms count as bonded within 1.22 times the sum of their covalent radii plus 0.1 Å, and hollows of different stacking aren't told apart. Wavenumbers are with the slab held still, so by the reduced mass the stretch of a bond to one of its atoms is too low, by up to about half where that atom is much the lighter. The layer is held still too, so the stretch of a heavy atom's bond to one of its light atoms can be several times too low. The layer's copies are spectators, and whatever the equation names is added to them. Every structure has that same count, which stay whole on the slab but are arranged anew, and its energy is taken against the layer alone, as its own search arranged it, which needn't be the lowest way. What is added can squeeze the spectators into the rest of a small cell, which can cost more than on a wide face at this coverage. Only a metal atom that is added, bare or in a complex, may bond to spectators, and not if one of its ligands is their like. Any other bond to one counts as another species, and so as another step. Whether such a layer would form, or last at a process's temperature, isn't tested here. Each reactant and product is at its lowest found, in a cell of its own with the whole layer.", "the_layer_alone_in_rev-vdW-DF2": {"copies_by_their_bonds": {"O to 3 Rh": 6}}, "search": "The learned potential PET-MAD began 18 scans and 40 guesses with the bonds half made, tried tops in 112 further arrangements of the spectators, and refined the lowest. DFT tried 3 of its lowest paths, and a lower one may exist. Moves between sites, of the spectators too, are taken to be faster than the step.", "known_errors": ["Against 15 barriers of small molecules on Ru, Rh, Ir and NiAl, derived from measurements (three are those of functionals that match molecular beams, one of them RPBE), the mean absolute error was 0.41 eV (46% of the mean size) in rev-vdW-DF2, 0.50 (55%) in r²SCAN+rVV10, 0.35 (39%) in optB88-vdW and 0.16 (18%) in RPBE. On average rev-vdW-DF2 put the 7 from the gas 0.56 eV (77%) too low, the 5 splittings on the surface 0.29 eV (31%) too low and the 3 recombinations 0.28 eV (22%) too high. In rev-vdW-DF2, 29 differences between them of over 0.2 eV (0.87 on average) were 58% off, and 86% had the right sign. So rev-vdW-DF2 missed our pass mark (0.2 eV and 25%, with differences under 50% off and 85% right in sign). RPBE met it. Trends between faces are barely tested. No measured case had a halogen, a precursor or a large ligand, or was on Mo or a silicide.", "In all 26 whole reactions that were checked against tabulated enthalpies (of metal halides, carbonyls and RuO₄), all four methods put the way from the gaseous precursor to the film too far uphill, by a mean 1.6 to 1.9 eV a molecule (47% to 57% of the mean size). Their spread doesn't show this error, and how it's shared among the steps is unknown.", "That check is of clean faces. Among spectators only two values were checked, water's binding among O on Ru and CO's barrier to burning among O on Rh (with 0.44 of a layer, against the measured 0.5), and the mean absolute error was 0.18 eV (20% of the mean size) in rev-vdW-DF2, 0.33 (37%) in r²SCAN+rVV10, 0.18 (21%) in optB88-vdW and 0.27 (30%) in RPBE. These are too few for a pass.", "A lower arrangement may exist. A fragment that is no step's reactant has seldom had such a start.", "Of 161 random states and tops on covered faces, a search twice as long from another seed found one lower by over 0.1 eV for 29 (18%), by 1.12 eV at most, and only a higher one for 25. It found one for 1 of the 2 that had none.", "In 14 random cases with no spin in the narrower cells, VASP's r²SCAN+rVV10 gave the saddles' heights over their two ends within 0.008 eV of this program's on average (1.0% of their mean size), and 0.04 eV at worst."], "outcome": "The top is a saddle that was converged on DFT's forces, with a negative curvature along its mode. DFT relaxations from its two sides gave the structures before and after it. Those could stop at 0.05 eV/Å, so either may be a shelf and no true minimum.", "top_above_the_reactants_eV": {"covered": {"rev-vdW-DF2": 0.83, "r²SCAN+rVV10": 0.8, "optB88-vdW": 0.92, "RPBE": 1.0, "range": "0.20 eV, 23% of their mean size (0.12 eV without RPBE)"}, "clean": {"rev-vdW-DF2": 0.55, "r²SCAN+rVV10": 0.57, "optB88-vdW": 0.62, "RPBE": 0.66}}, "top_above_the_products_eV": {"covered": {"rev-vdW-DF2": 0.97, "r²SCAN+rVV10": 1.03, "optB88-vdW": 0.94, "RPBE": 0.95, "range": "0.09 eV, 9% of their mean size (0.09 eV without RPBE)"}, "clean": {"rev-vdW-DF2": 0.92, "r²SCAN+rVV10": 1.03, "optB88-vdW": 0.91, "RPBE": 0.77}}, "reaction_energy_eV": {"covered": {"rev-vdW-DF2": -0.14, "r²SCAN+rVV10": -0.23, "optB88-vdW": -0.02, "RPBE": 0.06, "range": "0.29 eV, 258% of their mean size (0.21 eV without RPBE)", "signs": "differ, but only by RPBE's"}, "clean": {"rev-vdW-DF2": -0.37, "r²SCAN+rVV10": -0.46, "optB88-vdW": -0.3, "RPBE": -0.11}}, "rise_of_the_top_from_the_clean_face_eV": {"rev-vdW-DF2": 0.87, "r²SCAN+rVV10": 0.84, "optB88-vdW": 0.79, "RPBE": 0.94, "range": "0.15 eV, 17% of their mean size (0.08 eV without RPBE)", "signs": "agree"}, "rates": {"about": "By transition-state theory, at kT/h over the highest in free energy of the top and the two sides, with no tunnelling, diffusion or count of equivalent paths. Where two fragments meet, a constant is per site, and is to be multiplied by both coverages. The adsorbate's atoms vibrate harmonically on a rigid slab, with imaginary modes and those under 50 cm⁻¹ raised to that, which understates the entropy of what is loosely bound. They leave out the layer's own vibrations and the entropy of its arrangements.", "°C": [200, 300, 400], "forward": {"rev-vdW-DF2_zero_point_change_to_the_top_eV": -0.15, "rev-vdW-DF2_prefactor_over_the_top_at_300_°C_per_s": "1.2e+12", "log10_rate_constant_per_s": {"rev-vdW-DF2": [4.8, 6.1, 7.0], "r²SCAN+rVV10": [5.1, 6.4, 7.2], "optB88-vdW": [3.8, 5.3, 6.3], "RPBE": [3.0, 4.6, 5.8], "range": [2.1, 1.8, 1.4], "range_without_RPBE": [1.3, 1.1, 0.9]}}, "backward": {"rev-vdW-DF2_zero_point_change_to_the_top_eV": -0.02, "rev-vdW-DF2_prefactor_over_the_top_at_300_°C_per_s": "6.2e+12", "log10_rate_constant_per_s": {"rev-vdW-DF2": [2.7, 4.5, 5.7], "r²SCAN+rVV10": [2.0, 3.9, 5.2], "optB88-vdW": [2.9, 4.7, 5.9], "RPBE": [2.9, 4.7, 5.9], "range": [0.9, 0.8, 0.7], "range_without_RPBE": [0.9, 0.8, 0.7]}}}, "in_rev-vdW-DF2": {"apart": {"Rh(MeCp)*": "Rh to 5 Rh", "Rh(cyclo[C(CH2)CHCHCHCH])*": "Rh to 5 Rh; C to 1 Rh", "H*": "H to 2 Rh"}, "along_the_path": {"before": {"eV_against_the_top_on_the_structures_mesh": -0.76, "parting_C2–H5_Å": 1.1, "bonded": "Rh to 5 Rh"}, "top": {"eV_against_the_top_on_the_structures_mesh": 0.0, "parting_C2–H5_Å": 1.55, "bonded": "Rh to 5 Rh; C to 1 Rh; H to 2 Rh"}, "after": {"eV_against_the_top_on_the_structures_mesh": -0.45, "parting_C2–H5_Å": 2.81, "bonded": "Rh to 5 Rh; C to 1 Rh; H to 2 Rh"}}, "at_the_top": {"bonds_to_the_slab_Å": {"Rh1–Rh(s)": [2.6, 2.61, 2.71, 2.71, 2.73], "C2–Rh(s)": [2.32], "H5–Rh(s)": [1.72, 1.82]}, "own_bonds_Å": {"Rh1–C6": 2.21, "C2–C6": 1.45, "Rh1–C7": 2.21, "C6–C7": 1.45, "Rh1–C9": 2.23, "C7–C9": 1.43, "Rh1–C11": 2.22, "C9–C11": 1.43, "Rh1–C13": 2.2, "C6–C13": 1.45, "C11–C13": 1.43}, "bader_charge_e": 0.37, "bader_charges_e": {"Rh1": 0.26, "C2": -0.09, "C6": -0.05, "C7": -0.08, "C9": -0.07, "C11": -0.06, "C13": -0.08}, "work_function_eV": {"the_layer_alone": 5.67, "with_it": 4.41}, "wavenumbers_cm-1": "628i 57 113 123 133 149 164 302 308 325 356 411 539 557 623 656 799 801 822 858 869 897 900 996 1022 1032 1045 1073 1222 1242 1309 1349 1388 1392 1446 1494 2989 3077 3120 3130 3145 3167", "to_the_nearest_spectators_Å": ["H12–O(l) 2.17", "H5–O(l) 2.64", "H14–O(l) 2.80"], "structure_Å": "Rh1 0.00 0.00 0.71; C2 -0.19 -2.71 2.32; H3 0.57 -3.33 2.82; H4 -1.19 -3.10 2.52; H5 0.59 -3.27 1.10; C6 0.00 -1.29 2.51; C7 -1.02 -0.27 2.65; H8 -2.08 -0.47 2.78; C9 -0.40 1.01 2.66; H10 -0.91 1.97 2.74; C11 1.01 0.81 2.51; H12 1.76 1.60 2.46; C13 1.27 -0.59 2.40; H14 2.24 -1.06 2.25; Rh(s) -1.09 0.81 -1.64; Rh(s) 0.91 -0.92 -1.57; Rh(s) 1.24 1.68 -0.84; Rh(s) -0.56 -2.56 0.04; Rh(s) -2.58 -0.58 0.01; Rh(s) 1.47 -4.37 -0.05; O(l) 1.99 2.82 0.68; O(l) 0.31 -5.84 0.59; O(l) 4.47 -0.69 0.60"}}, "notes": ["Rh(MeCp)* is bound differently on the clean face (Rh to 5 Rh; C to 1 Rh (×4)), so the two faces' values are of unlike states.", "Rh(cyclo[C(CH2)CHCHCHCH])* is bound differently on the clean face (Rh to 5 Rh; C to 1 Rh (×5)), so the two faces' values are of unlike states.", "The two faces' tops are bound in unlike ways, so their difference includes a change of path."], "doubts": ["Some of these results are doubtful; see the notes after them."], "notes_on_the_results": {"doubts": ["Rh(MeCp)* on the clean face has a ring that lies on the slab, and holds its Rh by only one carbon, so it's well on the way to splitting.", "Rh(cyclo[C(CH2)CHCHCHCH])* on the clean face has a ring that lies on the slab, and holds its Rh by only one carbon, so it's well on the way to splitting."]}, "run_times": ["a search for a fragment's layers with the learned potential PET-MAD (97 atoms): 5,657 s on 16 vCPUs (AMD EPYC).", "anneals by molecular dynamics, and relaxations with a learned potential, and not DFT (78 atoms): 107 s on one shared H100.", "relaxations with a learned potential, and not DFT (78 atoms): 2 s on one shared H100.", "rev-vdW-DF2 relaxation of a slab in our DFT code, 5 runs (78 atoms): 67 to 138 s each on 16 vCPUs (AMD EPYC, Intel Xeon).", "rev-vdW-DF2 single point on a slab in our DFT code, with a search for lower electronic states, 3 runs (78 to 92 atoms): 56 to 664 s each on 16 vCPUs (AMD EPYC, Intel Xeon).", "a search for a fragment's poses with the learned potential PET-MAD (86 atoms): 648 s on 16 vCPUs (AMD EPYC).", "a search for a step's saddles with the learned potential PET-MAD, 2 runs (86 to 92 atoms): 1,044 to 1,527 s each on 16 vCPUs (AMD EPYC).", "a search for a fragment's poses among spectators with the learned potential PET-MAD (92 atoms): 334 s on 16 vCPUs (AMD EPYC).", "rev-vdW-DF2 search for a saddle and its ends in our DFT code, with the learned potential PET-MAD choosing the steps (92 atoms): 3,932 s on 16 vCPUs (Intel Xeon).", "r²SCAN+rVV10 single point on a slab in our DFT code, with a search for lower electronic states, 2 runs (78 to 92 atoms): 242 to 267 s each on 16 vCPUs (AMD EPYC).", "optB88-vdW single point on a slab in our DFT code, with a search for lower electronic states, 2 runs (78 to 92 atoms): 75 to 91 s each on 16 vCPUs (AMD EPYC, Intel Xeon).", "RPBE single point on a slab in our DFT code, with a search for lower electronic states, 2 runs (78 to 92 atoms): 61 to 69 s each on 16 vCPUs (AMD EPYC, Intel Xeon).", "rev-vdW-DF2 force constants of an adsorbate by finite differences in our DFT code, 3 runs (92 atoms): 566 to 609 s each on 16 vCPUs (AMD EPYC, Intel Xeon)."]}